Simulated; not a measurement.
{"formula": "SnWF6", "space_group": "C2/c", "property": "effective masses", "method": {"name": "r²SCAN+U without spin–orbit coupling or phonons, as the bare bands' conductivity masses, averaged over each edge's carriers at 300 K", "program": "The DFT code and BoltzTraP2 26.3.1"}, "notes": ["A carrier's mass is the harmonic mean over directions.", "The distance to the next band is the least at one k-point, among the states within 0.1 eV of the edge.", "A density-of-states mass is that of one band with both spins which would hold as many carriers.", "Spin–orbit coupling on its heavy atoms can change the masses markedly.", "The moments are held in their order, which a real crystal may have lost at 300 K. Another order, even of nearly the same energy, can halve or double a heavy mass.", "Values are capped at 50 mₑ. A heavier mass is only rough, and the interpolation's noise can make it far too light.", "These masses can depend strongly on the U, and with the same U two codes differed by a quarter in one of our tests. Real carriers in such a crystal may hop as small polarons, which are left out.", "Coordinates of k are in the reciprocal axes of the conventional cell.", "The remaining notes are on the crystal's structure and ground state.", "The gap in r²SCAN+U may be too narrow, but a U on Mo or W can also open a gap in a crystal that is really a metal.", "The magnetic orders were compared without spin–orbit coupling, which is strong on W, and can change which is lowest.", "r²SCAN+U can choose the wrong magnetic order, or give one to a crystal that really has none."], "caution": "Some of these results are doubtful; see the notes after them.", "values": {"electron_mass_mₑ": 6.2, "electron_masses_by_direction_mₑ": {"along [10−1]": 2.4, "along b": 16, "at 2° from [101]": "over 50"}, "electron_density_of_states_mass_mₑ": 9.6, "effective_density_of_conduction_states_at_300_K_per_cm3": 7.5e+20, "conduction_bottom_at": "zone-boundary point k = (0.5, 0.5, −0.5)", "distance_to_the_next_conduction_band_of_its_spin_eV": 0.0, "distance_to_the_conduction_bottom_of_the_other_spin_eV": 0.97, "hole_mass_mₑ": 4.0, "hole_masses_by_direction_mₑ": {"along [101]": 1.9, "along b": 4.7, "along [10−1]": "over 50"}, "hole_density_of_states_mass_mₑ": 5.2, "effective_density_of_valence_states_at_300_K_per_cm3": 3e+20, "valence_top_at": "near k = (0, 0.47, 0)", "distance_to_the_next_valence_band_of_its_spin_eV": 0.09, "distance_to_the_valence_top_of_the_other_spin_eV": 1.56}, "structure": {"cell": {"a": 10.221, "b": 5.036, "c": 10.02, "beta": 102.92}, "sites": [["Sn", "4e", 0, 0.2476, 0.25], ["W", "4c", 0.25, 0.25, 0], ["F", "8f", 0.0831, 0.0836, 0.8761], ["F", "8f", 0.1438, 0.4317, 0.498], ["F", "8f", 0.1859, 0.1243, 0.1603]], "relaxed_in": "r²SCAN+U (U = 3 eV on W)", "starting_structure": "a calculated one from the Alexandria database"}, "ground_state": {"method": "r²SCAN+U", "program": "dft", "energy_above_hull_meV_per_atom": 0, "magnetic_order": "ferromagnetic", "kind_of_order_is_decided_in_this_method": false}, "notes_on_the_results": {"notes": ["The conduction band comes within 0.02 eV of its bottom at a point near k = (0, 0.47, 0) too.", "Electrons, whose edge lies at the zone-boundary point k = (0.5, 0.5, −0.5): 2.43 mₑ along [10−1], 16.0 along b and 89 at 2° from [101], with a harmonic mean of 6.17. Their band comes within 0.02 eV of that edge at a point near k = (0, 0.47, 0), where the gap counts as direct. Their density-of-states mass, that of one band with both spins which would hold as many carriers as all their valleys do, is 9.63 mₑ. At the edge's own wavevector, the next band of its spin lies 0.16 eV higher. Among the states within 0.1 eV of the edge, that vertical distance falls to zero. The other spin's edge lies about 0.97 eV higher.", "Holes, whose edge lies at a point near k = (0, 0.47, 0): 1.86 mₑ along [101], 4.71 along b and 240 along [10−1], with a harmonic mean of 3.97. Their density-of-states mass, that of one band with both spins which would hold as many carriers as all their valleys do, is 5.19 mₑ. At the edge's own wavevector, the next band of its spin lies 0.32 eV lower. Among the states within 0.1 eV of the edge, that vertical distance falls to about 0.09 eV. The other spin's edge lies about 1.56 eV lower.", "The remaining notes are on the crystal's structure and ground state.", "The magnetic order is undecided, since the lowest states are too close to rank with confidence.", "The gap depends on the order: in r²SCAN+U and on the same k-points, another state, with opposed spins and no net moment, has a gap that is 0.14 eV wider."], "on_the_method": {"known_error": "We have no test on magnets or on bands as narrow as its electrons' and holes', whose masses depend strongly on the functional and the U, and whose real carriers often hop as small polarons."}}, "run_times": {"this_property": ["r²SCAN+U single point with band energies, 6 runs (16 atoms, 192 k-points, spin-polarised): from 17 s (bands at 1 k-point) to 59 s (bands at 320 k-points) on 16 vCPUs (AMD EPYC), summing to 3.4 min.", "BoltzTraP2, band interpolation and Boltzmann transport (16 atoms, 6 bands, 583 irreducible k-points): 8 s on 4 vCPUs (AMD EPYC).", "Together these used 55 vCPU-minutes."]}}